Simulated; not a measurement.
{"formula": "KGeWO5", "space_group": "C2/c", "property": "magnetic ground state among collinear orders", "method": {"name": "r²SCAN+U (U = 3 eV on W)", "program": "dft", "known_error": "On oxides and halides with a U in our tests, it told rightly whether a magnet has a net moment or is an antiferromagnet in 158 of 184, missed measured ordered moments by 0.3 μB on average, and gave an order to 10 of 11 that really have none. Its competing phases and elements may have used any of our builds. Put on one zero, their energies agreed within 0.13 meV per atom in nine of ten, but about one magnetic run in fifty ended in another state."}, "notes": ["The moments are spins alone, and a site's is that within a sphere whose radius is about 0.4 of its atom's shortest bond. That holds only a third to three quarters of a 4d or 5d ion's spin.", "The values with spin–orbit coupling rest on a further run, with no atom moved and the spins started along c. All the others leave it out.", "The gap in r²SCAN+U may be too narrow, but a U on Mo or W can also open a gap in a crystal that is really a metal.", "The magnetic orders were compared without spin–orbit coupling, which is strong on W, and can change which is lowest.", "A U can give moments to a compound with one d electron that really has none, as it does the metal SrVO₃, and VO₂, whose ions really pair."], "caution": "Some of these results are doubtful; see the notes after them.", "structure": {"cell": {"a": 6.985, "b": 9.245, "c": 7.452, "beta": 115.26}, "sites": [["K", "4e", 0, 0.33, 0.25], ["Ge", "4e", 0, 0.6914, 0.25], ["W", "4a", 0, 0, 0], ["O", "4e", 0, 0.0484, 0.25], ["O", "8f", 0.0879, 0.2008, 0.6054], ["O", "8f", 0.2037, 0.4266, 0.8985]], "relaxed_in": "r²SCAN+U (U = 3 eV on W)", "starting_structure": "a calculated one from the Alexandria database"}, "values": {"magnetic_order": "antiferromagnetic", "kind_of_order_is_decided_in_this_method": true, "net_moment_μB_per_formula_unit": 0.0, "site_moments_μB": {"W": [0.44, -0.44]}, "with_spin_orbit": {"sizes_of_spin_moments_μB": {"W": 0.42}}, "without_it_on_the_same_k_points": {"sizes_of_spin_moments_μB": {"W": 0.44}}, "list_of_orders": [{"order": "the ground state's order (spins opposed in none of the W–W pairs at 3.73 Å and all at 5.79 Å)", "energy_meV_per_magnetic_atom": -4.1}, {"order": "spins opposed in none of the W–W pairs at 3.73 Å and half at 5.79 Å", "energy_meV_per_magnetic_atom": -2.0}, {"order": "parallel spins", "energy_meV_per_magnetic_atom": 0}, {"order": "spins opposed in half of the W–W pairs at 3.73 Å and all at 5.79 Å", "energy_meV_per_magnetic_atom": 1.6}, {"order": "spins opposed in all of the W–W pairs at 3.73 Å and all at 5.79 Å", "energy_meV_per_magnetic_atom": 5.0}]}, "ground_state": {"method": "r²SCAN+U", "program": "dft", "energy_above_hull_meV_per_atom": 52}, "notes_on_the_results": {"notes": ["By their coarse meshes of k-points, the list's energies can be several meV off.", "Spins are parallel out to 3.73 Å, and opposed in all of the W–W pairs at 5.79 Å and in all at 6.03 Å. The spins form alternating (010) layers, 4.6 Å apart. The pairs that O bridges at over 140° are W–O–W at 3.73 Å (153°), all parallel.", "This is the lowest state found from ten collinear starts. The list's distances and energies, per W, are from rougher runs with fewer k-points, on the structure relaxed from parallel spins. With the full k-points, and relaxed only where that promised a gain, this state lies 4.1 meV per W below parallel spins. Relaxing this order promised next to no gain, so its structure is the one to which the parallel start relaxed. The list leaves out further states, from +4.1 up.", "The electrons with a U may settle in several states, and this is the lowest that a search found in this cell."]}}